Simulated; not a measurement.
{"material": "amorphous As₅₀Ge₂₀Te₃₀", "nominal_atomic_percent": {"As": 50.0, "Ge": 20.0, "Te": 30.0}, "how_its_cells_were_made": "A learned potential (a NEP) cooled 6 melts of about 100 atoms (starting temperature 1200 K) at 0.7 K/ps, under 0.3 GPa, and another, PET-MAD, annealed them. VASP, in r²SCAN+rVV10 without spin, then relaxed each glass's atoms and volume at 0 K. The melts were cooled under a load, which was chosen to bring six trial glasses near their measured densities. So fast a quench leaves more disorder than a real glass has, and the composition may really crystallise or unmix.", "cell": "Number 2 of 6. One cell's values scatter about the glass's.", "atoms_in_the_cell": {"As": 50, "Ge": 20, "Te": 30}, "structure": {"method": "A learned potential's quench, last relaxed in r²SCAN+rVV10 by our DFT code.", "cubic_cell_side_angstrom": 14.295, "positions_angstrom": {"As": [[1.96, 3.28, 8.86], [4.52, 12.21, 4.45], [7.02, 6.75, 10.73], [5.87, 7.69, 2.79], [12.04, 10.79, 13.79], [6.41, 2.44, 4.79], [7.22, 8.75, 9.33], [12.24, 11.91, 6.38], [5.1, 9.78, 6.08], [12.4, 9.46, 11.73], [9.28, 9.05, 2.24], [4.63, 5.94, 10.31], [13.03, 6.77, 1.28], [6.29, 10.04, 13.15], [3.53, 14.22, 3.31], [2.22, 11.35, 4.91], [12.9, 2.64, 2.01], [2.87, 9.04, 5.45], [5.12, 11.25, 2.18], [13.84, 13.58, 3.88], [8.24, 11.53, 13.59], [14.13, 8.01, 12.73], [1.97, 12.19, 7.23], [9.4, 11.72, 11.34], [10.74, 6.06, 7.31], [10.05, 12.35, 5.23], [4.14, 2.36, 3.8], [1.01, 2.7, 2.4], [4.95, 5.47, 3.09], [7.1, 7.65, 13.07], [12.51, 4.52, 6.5], [12.86, 2.85, 8.3], [2.35, 0.31, 6.59], [0.78, 3.92, 11.01], [9.45, 0.9, 9.76], [2.04, 5.8, 0.75], [1.48, 9.74, 13.52], [11.08, 1.78, 5.19], [3.88, 6.64, 8.08], [9.26, 0.3, 5.96], [11.31, 10.42, 2.89], [6.79, 14.06, 12.26], [3.02, 3.18, 5.71], [7.38, 12.66, 10.26], [4.34, 12.24, 8.06], [12.45, 0.8, 6.99], [3.88, 10.54, 9.84], [11.91, 0.61, 3.14], [1.82, 0.82, 8.96], [0.74, 3.19, 4.79]], "Ge": [[6.38, 7.94, 5.16], [10.59, 13.96, 11.57], [6.2, 10.53, 10.75], [13.05, 1.39, 14.18], [14.0, 5.8, 9.55], [4.08, 3.49, 10.15], [9.81, 9.79, 14.17], [4.09, 0.02, 9.41], [13.2, 2.42, 11.92], [0.19, 0.9, 5.6], [4.96, 8.84, 8.34], [7.54, 1.74, 11.06], [2.69, 5.99, 12.02], [10.72, 2.97, 9.53], [3.49, 8.67, 2.95], [12.77, 9.28, 1.29], [1.2, 0.25, 2.34], [10.74, 4.38, 2.85], [4.41, 14.25, 11.8], [7.01, 4.08, 3.03]], "Te": [[3.48, 2.35, 12.44], [3.03, 12.24, 12.4], [11.16, 4.0, 11.87], [8.99, 4.3, 8.16], [8.85, 8.59, 5.67], [4.5, 4.68, 0.67], [7.72, 0.4, 3.81], [1.88, 6.53, 3.2], [8.43, 11.12, 6.88], [10.63, 0.3, 14.11], [8.74, 5.47, 4.38], [9.55, 8.04, 12.24], [13.09, 14.29, 10.81], [7.48, 3.83, 12.73], [5.12, 13.84, 1.29], [12.5, 6.22, 3.78], [5.86, 2.06, 8.82], [0.29, 6.03, 7.0], [12.37, 9.52, 5.12], [13.69, 10.96, 10.01], [7.77, 11.24, 2.74], [8.23, 2.78, 0.99], [10.66, 5.84, 0.61], [11.71, 7.09, 9.5], [11.15, 11.14, 8.64], [5.89, 5.74, 6.54], [0.84, 10.32, 1.7], [0.75, 13.98, 14.13], [1.29, 7.8, 10.52], [3.38, 7.9, 14.06]]}}, "density": {"method": "The volume that VASP's r²SCAN+rVV10 gave after the learned potential's quench.", "known_error": "It was about 4% under the measured density in 32 chalcogenide glasses and films.", "g_per_cm3": 5.13}, "thermal_conductivity": {"method": "Calculated by the harmonic theory of Allen and Feldman, in r²SCAN+rVV10 without spin, by our plane-wave PAW DFT code. That relaxed the cell's atoms again at its volume, to 0.003 eV/Å, and found its force constants by perturbation theory, at 300 eV and Γ. They were interpolated to 4×4×4 wavevectors. The long-ranged forces of the Born charges are left out in this cell, where the filled and empty levels at that k-point, which may be a defect's, lie within 0.5 eV, and the levels there are smeared by 0.05 eV. A mode's diffusivity sums its couplings to the others by the heat flux, and we gave that sum's delta function a Gaussian's standard deviation of 0.4 meV, which is four spacings of the lower half of the modes. The modes have Bose–Einstein statistics, and the structure is frozen at every temperature. Anharmonicity, the long free paths of sound waves, any electrons' heat and a film's interfaces are left out.", "known_error": "It usually reads low, and it failed its check on changes. For about 35 chalcogenide glasses and films at room temperature, it gave a median of about 0.75 of the measured value, and 0.6 to 1.15 for eight in ten. Most bulk selenides read about 0.7, as did Ge₂Sb₂Te₅, the best-measured film, while one laboratory's films and two Te-rich glasses mostly read high. It followed the changes among bulk Ge–Ga–Se glasses, but among like tellurides it did worse than assuming none. Other temperatures are unchecked, and many such glasses soften or crystallise below 600 K.", "at_300_k_w_per_m_k": 0.158, "along_x_y_and_z_at_300_k_w_per_m_k": [0.157, 0.152, 0.166], "by_temperature_w_per_m_k": {"100 K": 0.144, "150 K": 0.152, "200 K": 0.156, "250 K": 0.157, "300 K": 0.158, "400 K": 0.159, "500 K": 0.16, "600 K": 0.16}}, "run_times": ["r²SCAN+rVV10 relaxation, perturbation theory and Allen–Feldman sums in our DFT code (100 atoms): 894 s on 16 vCPUs (AMD EPYC)."]}